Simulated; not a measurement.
{"formula": "AgCu2F5", "space_group": "P2_1/m", "property": "orbital make-up of the electronic states", "method": {"name": "r²SCAN+U (U = 3 eV on Cu), with Löwdin's projections of the states", "program": "our DFT code", "known_error": "In our tests on eleven compounds of Cr to Ni, VASP's U, which acts on other orbitals than our DFT code's, gave the d states 1 to 9 points more of the valence edge, in one made the lowest empty state another band's, and moved the d states' centre up by up to 0.4 eV and the anion's p down by up to 0.6 in the five where those were compared, while another choice of orbitals often changes a share by 10 to 60% of itself."}, "notes": ["Our DFT code projects the states on free atoms' orbitals, made orthogonal by Löwdin's method, and our own script averages over energy, so counts and shares are approximate.", "A shell's centre is the mean energy of the middle 80% of its filled states, over all its element's atoms, and its marks are the means around their 10% and 90% points. Its count includes its share of the bonds, so a formally empty shell has one too.", "What a shell has below the lowest energy that is counted, as in the 2s bands of N, O and F, is left out, so its count can be short.", "Energies are from the valence-band top, and states are counted down to −12 eV. A shell may have gaps between its marks, so its centre is a mean and needn't be a level. Weight in a distant band can pull a mark far out, and the centre too.", "The U lowers the filled states of the shell that it acts on and raises the empty ones, so these figures depend on its size.", "The shares of the highest filled and the lowest empty state are means over any states that are degenerate with them. Those within 0.3 eV can differ, since a flatter band nearby can outweigh that state.", "The rest of the states lies in shells that aren't named, such as most elements' outer s, or in no orbital, as between the atoms. Most metals' empty p shells aren't projected on, so their neighbours' counts and shares take in part of that weight.", "The remaining notes are on the crystal's structure and ground state.", "In our tests on five chlorides and bromides, the gap in r²SCAN with a U was up to 1.5 eV too narrow. We have tested no fluoride, whose gap may be several eV too narrow.", "r²SCAN+U can choose the wrong magnetic order, or give one to a crystal that really has none.", "Where Cu is beyond divalent, the gap and the moments can be false: r²SCAN with a U gave both to LaCuO₃, whose films are paramagnetic metals (Wang et al., arXiv:2504.07369, 2025).", "With a U, an order of the d orbitals can distort a crystal far more than it really does."], "caution": "The crystal's structure or ground state is in some doubt; see the notes after the results.", "values": {"filled_shells": {"Ag 4d": {"electrons_per_atom": 9.9, "centre_eV": -0.45, "lower_mark_eV": -2.2, "upper_mark_eV": -0.1}, "Cu 3d": {"electrons_per_atom": 9.1, "centre_eV": -3.41, "lower_mark_eV": -5.9, "upper_mark_eV": -1.5}, "F 2p": {"electrons_per_atom": 5.7, "centre_eV": -3.65, "lower_mark_eV": -5.7, "upper_mark_eV": -1.4}}, "shares_within_0.3_eV_of_the_valence_band_top_percent": {"Ag 4d": 81, "F 2p": 15, "Cu 3d": 3, "the rest": 1}, "shares_within_0.3_eV_of_the_conduction_band_bottom_percent": {"Cu 3d": 77, "F 2p": 19, "Ag 4d": 1, "the rest": 4}, "shares_of_the_highest_filled_state_percent": {"Ag 4d": 79, "F 2p": 18, "Cu 3d": 3, "the rest": 1}, "shares_of_the_lowest_empty_state_percent": {"Cu 3d": 79, "F 2p": 16, "the rest": 4}}, "structure": {"cell": {"a": 3.143, "b": 12.121, "c": 5.374, "beta": 101.91}, "sites": [["Ag", "2e", 0.1332, 0.25, 0.1098], ["Cu", "4f", 0.1515, 0.599, 0.3811], ["F", "2e", 0.794, 0.25, 0.4924], ["F", "4f", 0.1618, 0.0642, 0.3561], ["F", "4f", 0.4924, 0.6266, 0.1409]], "relaxed_in": "r²SCAN+U (U = 3 eV on Cu)", "starting_structure": "a calculated one from the Alexandria database"}, "ground_state": {"method": "r²SCAN+U", "program": "our DFT code", "energy_above_hull_meV_per_atom": 40, "magnetic_order": "antiferromagnetic"}, "notes_on_the_results": {"notes": ["The remaining notes are on the crystal's structure and ground state.", "The crystal's relaxation began in space group Cmcm with 16 atoms in the primitive cell, and didn't keep that symmetry.", "The electrons with a U may settle in several states, and this is the lowest that a search found in this cell."]}, "run_times": {"this_property": ["Our DFT code, r²SCAN+U single point with density of states (32 atoms, 75 k-points, 550-point k-mesh for the density of states, spin-polarised): 8.1 min on 16 vCPUs (AMD EPYC)."]}}